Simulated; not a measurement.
{"formula": "Nb5Ga2Al", "space_group": "I4/mcm", "property": "optical response and colour of a metal", "method": {"name": "r²SCAN", "program": "dft", "known_error": "In our tests on 21 metals, its reflectance near 633 nm missed the measured one by 4 percentage points in the median, but by 19 to 28 in copper, TiN and AuAl₂, and in an earlier test by 38 in VN."}, "notes": ["The spectrum is that of independent particles, without local fields or spin–orbit coupling. The free electrons' damping isn't calculated, but taken as 0.1 eV. The transitions between bands are smeared by 0.1 eV, and their lifetimes, which would smooth peaks and dips, are left out.", "A reflectance is a flat surface's at normal incidence, and the colour is that of its mirror reflection in daylight. They and ε are means over polarisations. The film is free-standing and has that mean ε, and the sunlight is AM1.5G. The sphere is far smaller than the wavelength, and a value for a range is a mean over photon energy. The dip is the lowest clear local minimum from 390 to 750 nm, and its place is only rough.", "The lowest plasmon is taken as the first energy at which ε₁ rises through zero with an ε₂ under 2, or under 5 if that zero is sharp. The strongest peak of energy loss can lie far higher. Over 8 eV ε₁ often grazes zero, so the plasmon can be many eV wide, and another zero could have counted. Its energy hasn't been tested against measurement."], "values": {"unscreened_plasma_energy_of_free_electrons_eV": 3.34, "least_unscreened_plasma_energy_over_polarisations_eV": 3.11, "polarisation_of_plasmon_and_onset": "none, as they are those of the mean ε", "lowest_plasmon_eV": 19.04, "interband_onset_eV": null, "reflectance_percent": {"450 nm": 49, "550 nm": 51, "633 nm": 51, "650 nm": 51}, "permittivity_at_633_nm": {"ε1": 5.5, "ε2": 21}, "dip_in_reflectance": {"wavelength_nm": 470, "reflectance_percent": 48}, "interband_ε2": {"0.5 eV": 50, "0.75 eV": 32, "1 eV": 35, "1.25 eV": 34, "1.5 eV": 26, "2 eV": 21, "3 eV": 20, "5 eV": 7.9}, "colour_CIELAB": {"L*": 77, "a*": 0, "b*": 2, "C*": 2}, "sunlight_absorbed_by_an_opaque_piece_percent": 45, "daylight_through_a_10_nm_film_percent": 22, "width_of_hyperbolic_range_eV": 0.0, "absorption_of_a_small_sphere_in_water_um2_per_um3": {"400 to 700 nm": 12, "700 to 1350 nm": 4.8}, "mean_interband_ε2_from_800_to_2500_nm": 34}, "structure": {"cell": {"a": 6.8, "c": 11.818}, "sites": [["Nb", "4c", 0, 0, 0], ["Nb", "16l", 0.1636, 0.6636, 0.1553], ["Ga", "8h", 0.3671, 0.8671, 0], ["Al", "4a", 0, 0, 0.25]], "relaxed_in": "r²SCAN", "starting_structure": "a calculated one from the Alexandria database"}, "ground_state": {"method": "r²SCAN", "program": "dft", "energy_above_hull_meV_per_atom": 46, "magnetic_order": "none"}, "notes_on_the_results": {"notes": ["The free electrons' plasma energy is 3.34 eV (3.4 across c and 3.1 along c). The mean ε₁ first rises through zero at 0.75 eV, but with an ε₂ of 35 that is too damped to count as a plasmon. The lowest zero that is sharp, or has little loss, is the plasmon at 19.04 eV.", "The mean ε₂ of the transitions between bands is already over 1 at 0.3 eV, the lowest energy that is looked at, so no onset is given. A clear window, in which it stays under 1 just above the plasmon, is looked for only where the plasmon lies under 5 eV.", "The absorption of a small sphere of it in water has no strong, clear peak between 0.5 and 5 eV, but rises to 67 μm² per μm³ by 5 eV. The sphere's plasmon needs ε₁ near −3.5 and a small ε₂.", "From 6.56 eV to 6.71 eV, ε₁ is negative for one polarisation and positive for another, and that is the widest of several such stretches. But to count as hyperbolic it has to be larger in size than ε₂ in both, and no such range is 0.05 eV wide. Within that stretch it comes nearest at 6.60 eV, where ε is −0.36 + 5.7i across c and 0.04 + 4.5i along c."]}, "run_times": {"this_property": ["r²SCAN single point with independent-particle optics (16 atoms, 245 k-points, 227 bands, k·p interpolation between the k-points): 6.6 min on 4 vCPUs (Intel Xeon)."]}}